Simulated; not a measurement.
{"formula": "Sn5Sb", "space_group": "P6/mmm", "property": "Mössbauer parameters", "of": {"nucleus": "119Sn"}, "method": {"name": "r²SCAN", "program": "dft", "known_error": "In our tests its isomer shifts missed 27 measured ones by 0.12 mm/s on average, and its splittings were typically a quarter off, and too large for tin(II)."}, "notes": ["The parameters are for atoms at rest. Velocities are for the γ ray of 23.87 keV. The splitting has the sign of eQVzz, for the excited level's tabulated quadrupole moment Q of −132 mb (Stone, IAEA, INDC(NDS)-0833, 2021). A site's number counts its element's sites in the structure's order.", "The isomer shift is against CaSnO₃ or SnO₂, from the density at the nucleus by a straight line that is fitted to the measured shifts of 27 sites. How well it ranks similar crystals hasn't been tested.", "Spin–orbit coupling is left out, which can move the gradients at and beside Sn and Sb. In our tests it moved some heavy elements' by next to nothing, and Bi's in Bi₂Se₃ by over half.", "The remaining notes are on the crystal's structure and ground state.", "r²SCAN puts grey tin, the reference for Sn, about 0.1 eV per atom too far below white tin, the metal (against the real difference in Mehl et al., arXiv:2010.07168). So a metal's formation energy can be about 0.1 eV too high for each Sn atom, as our fit to measured intermetallics also finds, with a wide scatter. That changes its energy above the hull only where elemental Sn is a competing phase."], "values": {"sites": {"Sn1": {"isomer_shift_mm_per_s": 2.65, "quadrupole_splitting_mm_per_s": -0.03}, "Sn2": {"isomer_shift_mm_per_s": 2.58, "quadrupole_splitting_mm_per_s": 0.61, "Vzz_1e21_V_per_m2": -7.3, "asymmetry": 0, "Vzz_axis": "along c (towards a neighbouring Sn)"}, "Sn3": {"isomer_shift_mm_per_s": 2.66, "quadrupole_splitting_mm_per_s": 0.86, "Vzz_1e21_V_per_m2": -10.4, "asymmetry": 0, "Vzz_axis": "along c (towards a neighbouring Sn)"}}, "mean_isomer_shift_mm_per_s": 2.63}, "structure": {"cell": {"a": 5.626, "c": 6.117}, "sites": [["Sn", "1a", 0, 0, 0], ["Sn", "2c", "1/3", "2/3", 0], ["Sn", "2d", "1/3", "2/3", 0.5], ["Sb", "1b", 0, 0, 0.5]], "relaxed_in": "r²SCAN", "starting_structure": "a calculated one from the Alexandria database"}, "ground_state": {"method": "r²SCAN", "program": "dft", "energy_above_hull_meV_per_atom": 143, "magnetic_order": "none"}, "notes_on_the_results": {"notes": ["At Sn1, a coarser mesh of k-points changes the quadrupole splitting by 0.03 mm/s.", "So its gradient, in 10²¹ V/m², isn't given as a value: Vzz = +0.42 along c (towards a neighbouring Sb) and η = 0.", "By Löwdin's projections, Sn1's valence shell holds 1.62 s and 2.33 p electrons, of which the p orbital along the axis of Vzz holds 0.78 electrons, and the two across it 0.78 each on average; Sn2's valence shell holds 1.58 s and 2.40 p electrons, of which the p orbital along the axis of Vzz holds 0.86 electrons, and the two across it 0.77 each on average; Sn3's valence shell holds 1.62 s and 2.37 p electrons, of which the p orbital along the axis of Vzz holds 0.87 electrons, and the two across it 0.75 each on average. These counts move charge from anions to cations, so they compare only between sites with like neighbours, and to about 0.03 electron. In our tests an imbalance of under 0.2 electron followed the gradient poorly. In a few test crystals an s electron was worth about +3.6 mm/s of shift, and a p electron −0.4."]}, "run_times": {"this_property": ["r²SCAN single point with electric field gradients (6 atoms, 3,150 k-points): 10 s on 16 vCPUs (AMD EPYC).", "r²SCAN single point with electric field gradients (6 atoms, 1,584 k-points): 17 s on 4 vCPUs (AMD EPYC).", "r²SCAN single point (6 atoms, 648 k-points): 16 s on 4 vCPUs (AMD EPYC).", "Together these used 4.9 vCPU-minutes."]}}